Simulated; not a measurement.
{"step": "OH* → H* + O*", "covered_by": "Si*, 24 in the cell, or 15.3 a nm²", "face": "IrSi(011)", "about": "Part of a network of reactions for the thermal atomic layer deposition of IrSi on itself. The slab was cut from the crystal at rev-vdW-DF2's lattice (a = 5.556, b = 3.295, c = 6.265 Å), and is 7.4 Å thick, with its lowest 50% of atoms held and Si outermost. In rev-vdW-DF2 it had the lowest surface energy, by only 1 to 3%, of 38 endings of 9 low-index faces that aren't polar, each in its smallest cell, at chemical potentials midway between those of the film's equilibria with its two neighbouring solids. In rev-vdW-DF2's tests of this slab with Cl, CO and an adatom, a finer k-mesh than the energies' moved an energy of adsorption by up to 0.03 eV (1.6%), and more held layers by 0.07 eV (4.1%), where the percentages are of those energies' mean size.", "method": "Plane-wave PAW DFT in our DFT code. rev-vdW-DF2 made the structures and vibrations, from starts that learned potentials proposed, and r²SCAN+rVV10, optB88-vdW and RPBE are single points on those structures. optB88-vdW is close kin to rev-vdW-DF2, so their agreement shows little. RPBE has no dispersion, so it binds large fragments too weakly, to the slab and to each other. A star marks what is adsorbed. Energies are electronic, with no zero-point energy unless they say so. PET-MAD ran with D3 dispersion. The slab is Ir48Si48, with its lowest 48 atoms held, in a cell of 1.57 nm² by 25 Å, with a dipole correction. Its k-mesh is 2×2 shifted for structures and 2×2 shifted for energies, which are extrapolated from a Gaussian smearing of 0.2 eV. Each energy had a search for lower electronic states. rev-vdW-DF2's also tested for a magnet, and the other methods have spin only where it found one. In a bond or a structure the slab's atoms are marked (s) and the layer's (l), and z is from the slab's highest atom under the layer alone. Atoms count as bonded within 1.22 times the sum of their covalent radii plus 0.1 Å, and hollows of different stacking aren't told apart. Wavenumbers are with the slab held still, so by the reduced mass the stretch of a bond to one of its atoms is too low, by up to about half where that atom is much the lighter. The layer is held still too, so the stretch of a heavy atom's bond to one of its light atoms can be several times too low. The layer serves as the surface. Its atoms stay near their places in the lowest arrangement found in which all touch the slab, and none of the slab's moves by over about 1.8 Å. Each energy is taken against that layer alone. Whatever the equation names is added to the whole layer. Whether such a layer would form, or last at a process's temperature, isn't tested here. Each reactant and product is at its lowest found, in a cell of its own with the whole layer.", "the_layer_alone_in_rev-vdW-DF2": {"copies_by_their_bonds": {"Si to 2 Ir and 1 Si": 7, "Si to 1 Si": 7, "Si to 1 Ir and 1 Si": 6, "Si to 1 Ir and 2 Si": 3, "Si to 2 Ir": 1}, "contacts_of_bonding_length_between_copies": {"Si–Si": 36}}, "search": "The learned potential PET-MAD began 18 scans and 40 guesses with the bonds half made, and refined the lowest. DFT tried 2 of its lowest paths, and a lower one may exist. Moves between sites are taken to be faster than the step.", "known_errors": ["Against 15 barriers of small molecules on Ru, Rh, Ir and NiAl, derived from measurements (three are those of functionals that match molecular beams, one of them RPBE), the mean absolute error was 0.41 eV (46% of the mean size) in rev-vdW-DF2, 0.50 (55%) in r²SCAN+rVV10, 0.35 (39%) in optB88-vdW and 0.16 (18%) in RPBE. On average rev-vdW-DF2 put the 7 from the gas 0.56 eV (77%) too low, the 5 splittings on the surface 0.29 eV (31%) too low and the 3 recombinations 0.28 eV (22%) too high. In rev-vdW-DF2, 29 differences between them of over 0.2 eV (0.87 on average) were 58% off, and 86% had the right sign. So rev-vdW-DF2 missed our pass mark (0.2 eV and 25%, with differences under 50% off and 85% right in sign). RPBE met it. Trends between faces are barely tested. No measured case had a halogen, a precursor or a large ligand, or was on Mo or a silicide.", "That check is of clean faces. Among spectators only two values were checked, water's binding among O on Ru and CO's barrier to burning among O on Rh (with 0.44 of a layer, against the measured 0.5), and the mean absolute error was 0.18 eV (20% of the mean size) in rev-vdW-DF2, 0.33 (37%) in r²SCAN+rVV10, 0.18 (21%) in optB88-vdW and 0.27 (30%) in RPBE. These are too few for a pass.", "A lower arrangement may exist. A fragment that is no step's reactant has seldom had such a start.", "Of 161 random states and tops on covered faces, a search twice as long from another seed found one lower by over 0.1 eV for 29 (18%), by 1.12 eV at most, and only a higher one for 25. It found one for 1 of the 2 that had none.", "In 14 random cases with no spin in the narrower cells, VASP's r²SCAN+rVV10 gave the saddles' heights over their two ends within 0.008 eV of this program's on average (1.0% of their mean size), and 0.04 eV at worst."], "outcome": "The top is a saddle that was converged on DFT's forces, with a negative curvature along its mode. DFT relaxations from its two sides gave the structures before and after it. Those could stop at 0.05 eV/Å, so either may be a shelf and no true minimum.", "top_above_the_reactants_eV": {"covered": {"rev-vdW-DF2": 0.81, "r²SCAN+rVV10": 0.88, "optB88-vdW": 0.77, "RPBE": 1.2, "range": "0.43 eV, 47% of their mean size (0.11 eV without RPBE)"}, "clean": {"rev-vdW-DF2": 1.43, "r²SCAN+rVV10": 1.53, "optB88-vdW": 1.46, "RPBE": 1.49}}, "top_above_the_products_eV": {"covered": {"rev-vdW-DF2": 1.67, "r²SCAN+rVV10": 1.77, "optB88-vdW": 1.83, "RPBE": 1.87, "range": "0.20 eV, 11% of their mean size (0.16 eV without RPBE)"}, "clean": {"rev-vdW-DF2": 0.36, "r²SCAN+rVV10": 0.49, "optB88-vdW": 0.38, "RPBE": 0.29}}, "reaction_energy_eV": {"covered": {"rev-vdW-DF2": -0.87, "r²SCAN+rVV10": -0.9, "optB88-vdW": -1.06, "RPBE": -0.67, "range": "0.39 eV, 45% of their mean size (0.19 eV without RPBE)", "signs": "agree"}, "clean": {"rev-vdW-DF2": 1.06, "r²SCAN+rVV10": 1.05, "optB88-vdW": 1.09, "RPBE": 1.2}}, "rise_of_the_top_from_the_clean_face_eV": {"rev-vdW-DF2": -0.78, "r²SCAN+rVV10": -0.87, "optB88-vdW": -0.86, "RPBE": -0.46, "range": "0.41 eV, 55% of their mean size (0.09 eV without RPBE)", "signs": "agree"}, "rates": {"about": "By transition-state theory, at kT/h over the highest in free energy of the top and the two sides, with no tunnelling, diffusion or count of equivalent paths. Where two fragments meet, a constant is per site, and is to be multiplied by both coverages. The adsorbate's atoms vibrate harmonically on a rigid slab, with imaginary modes and those under 50 cm⁻¹ raised to that, which understates the entropy of what is loosely bound. They leave out the layer's own vibrations and the entropy of its arrangements.", "°C": [200, 300, 400], "forward": {"rev-vdW-DF2_zero_point_change_to_the_top_eV": -0.16, "rev-vdW-DF2_prefactor_over_the_top_at_300_°C_per_s": "1.3e+12", "log10_rate_constant_per_s": {"rev-vdW-DF2": [5.2, 6.4, 7.3], "r²SCAN+rVV10": [4.5, 5.8, 6.8], "optB88-vdW": [5.6, 6.7, 7.5], "RPBE": [1.0, 2.9, 4.3], "range": [4.6, 3.8, 3.2], "range_without_RPBE": [1.1, 0.9, 0.7]}}, "backward": {"rev-vdW-DF2_zero_point_change_to_the_top_eV": -0.09, "rev-vdW-DF2_prefactor_over_the_top_at_300_°C_per_s": "8.4e+12", "log10_rate_constant_per_s": {"rev-vdW-DF2": [-4.0, -1.0, 1.1], "r²SCAN+rVV10": [-5.0, -1.9, 0.4], "optB88-vdW": [-5.6, -2.3, 0.0], "RPBE": [-6.0, -2.7, -0.3], "range": [2.0, 1.7, 1.4], "range_without_RPBE": [1.6, 1.3, 1.1]}}}, "in_rev-vdW-DF2": {"apart": {"OH*": "O to 1 Si", "H*": "H to 1 Si", "O*": "O to 2 Si"}, "along_the_path": {"before": {"eV_against_the_top_on_the_structures_mesh": -0.09, "parting_O1–H2_Å": 1.04, "bonded": "O to 2 Si"}, "top": {"eV_against_the_top_on_the_structures_mesh": 0.0, "parting_O1–H2_Å": 1.27, "bonded": "O to 2 Si; H to 1 Si"}, "after": {"eV_against_the_top_on_the_structures_mesh": -1.29, "parting_O1–H2_Å": 2.92, "bonded": "O to 2 Si; H to 1 Si"}}, "at_the_top": {"bonds_to_the_slab_Å": {"O1–Si(l)": [1.75, 1.76], "H2–Si(l)": [1.75]}, "bader_charge_e": -1.34, "bader_charges_e": {"O1": -1.53, "H2": 0.19}, "work_function_eV": {"the_layer_alone": 4.74, "with_it": 4.69}, "wavenumbers_cm-1": "1108i 260 473 550 715 1003", "structure_Å": "O1 0.00 0.00 1.75; H2 1.01 -0.62 2.18; Si(l) 0.05 1.69 1.28; Si(l) -1.34 -0.97 1.14; Si(l) 2.47 -1.59 2.30"}}, "doubts": ["Some of these results are doubtful; see the notes after them."], "notes_on_the_results": {"doubts": ["H* moves an atom of the slab or the layer by 1.38 Å, so it doesn't simply lie on the face as that was cut.", "The top moves an atom of the slab or the layer by 0.95 Å, so it doesn't simply lie on the face as that was cut.", "The layer itself may not last. In rev-vdW-DF2 a structure of it in which a copy rose out of contact with the slab lay 0.23 eV lower, and was set aside."]}, "run_times": ["a search for a fragment's layers with the learned potential PET-MAD (132 atoms): 5,184 s on 16 vCPUs (AMD EPYC).", "anneals by molecular dynamics, and relaxations with a learned potential, and not DFT (120 atoms): 86 s on one shared H100.", "relaxations with a learned potential, and not DFT (120 atoms): 2 s on one shared H100.", "rev-vdW-DF2 relaxation of a slab in our DFT code, 5 runs (120 atoms): 141 to 278 s each on 16 vCPUs (AMD EPYC, Intel Xeon).", "rev-vdW-DF2 single point on a slab in our DFT code, with a search for lower electronic states, 4 runs (120 to 122 atoms): 84 to 784 s each on 16 vCPUs (AMD EPYC, Intel Xeon).", "a search for a fragment's poses with the learned potential PET-MAD (122 atoms): 173 s on 16 vCPUs (AMD EPYC).", "a search for a step's saddles with the learned potential PET-MAD (122 atoms): 1,281 s on 16 vCPUs (Intel Xeon).", "rev-vdW-DF2 search for a saddle and its ends in our DFT code, with the learned potential PET-MAD choosing the steps (122 atoms): 1,257 s on 16 vCPUs (AMD EPYC).", "r²SCAN+rVV10 single point on a slab in our DFT code, with a search for lower electronic states, 2 runs (120 to 122 atoms): 185 to 218 s each on 16 vCPUs (AMD EPYC, Intel Xeon).", "optB88-vdW single point on a slab in our DFT code, with a search for lower electronic states, 2 runs (120 to 122 atoms): 53 to 60 s each on 16 vCPUs (Intel Xeon).", "RPBE single point on a slab in our DFT code, with a search for lower electronic states, 2 runs (120 to 122 atoms): 28 to 92 s each on 16 vCPUs (AMD EPYC, Intel Xeon).", "rev-vdW-DF2 force constants of an adsorbate by finite differences in our DFT code (122 atoms): 539 s on 16 vCPUs (Intel Xeon)."]}